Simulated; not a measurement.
{"formula": "C18H10Cl2N2O", "space_group": "P-1", "property": "effective masses", "method": {"name": "r²SCAN+rVV10 without spin–orbit coupling or phonons, as the bare bands' conductivity masses, averaged over each edge's carriers at 300 K", "program": "The DFT code and BoltzTraP2 26.3.1"}, "notes": ["A carrier's mass is the harmonic mean over directions.", "The distance to the next band is the least at one k-point, among the states within 0.1 eV of the edge.", "A density-of-states mass gives the effective density of states at 300 K, and can lie under the conductivity mass where a band isn't parabolic.", "Values are capped at 50 mₑ. A heavier mass is only rough, and the interpolation's noise can make it far too light.", "Coordinates of k are in the reciprocal axes of the conventional cell.", "The remaining notes are on the crystal's structure and ground state.", "In a crystal of molecules, the gap in r²SCAN+rVV10 was typically 35 to 45% narrower than by G₀W₀ in our tests."], "caution": "The crystal's structure or ground state is in some doubt; see the notes after the results.", "structure": {"cell": {"a": 6.376, "b": 10.223, "c": 12.476, "alpha": 94.28, "beta": 101.48, "gamma": 109.09}, "sites": [["C", "2i", -0.0357, 0.0221, 0.1178], ["C", "2i", 0.0088, 0.8102, 0.3495], ["C", "2i", 0.0051, 0.2486, 0.4641], ["C", "2i", 0.0906, 0.2346, 0.8607], ["C", "2i", 0.1097, 0.16, 0.7576], ["C", "2i", 0.0464, 0.9242, 0.1726], ["C", "2i", 0.0939, 0.1931, 0.5545], ["C", "2i", 0.0965, 0.2565, 0.3722], ["C", "2i", 0.2341, 0.3917, 0.0359], ["C", "2i", 0.2667, 0.2917, 0.9651], ["C", "2i", 0.274, 0.1446, 0.551], ["C", "2i", 0.2763, 0.2083, 0.3693], ["C", "2i", 0.2903, 0.963, 0.2031], ["C", "2i", 0.3633, 0.1513, 0.4579], ["C", "2i", 0.3827, 0.4485, 0.1384], ["C", "2i", 0.4529, 0.2488, 0.9984], ["C", "2i", 0.3987, 0.6956, 0.8986], ["C", "2i", 0.4327, 0.5961, 0.8284], ["H", "2i", 0.0261, 0.7084, 0.1571], ["H", "2i", 0.0302, 0.3013, 0.3031], ["H", "2i", 0.1333, 0.7133, 0.5315], ["H", "2i", 0.0882, 0.4241, 0.0115], ["H", "2i", 0.2607, 0.1323, 0.7615], ["H", "2i", 0.3454, 0.1006, 0.6193], ["H", "2i", 0.2569, 0.731, 0.8724], ["H", "2i", 0.3504, 0.2166, 0.298], ["H", "2i", 0.4841, 0.1712, 0.9458], ["H", "2i", 0.5024, 0.1134, 0.4552], ["O", "2i", 0.1847, 0.7855, 0.3525], ["N", "2i", 0.1086, 0.9013, 0.9263], ["N", "2i", 0.4868, -0.0044, 0.221], ["Cl", "2i", 0.246, 0.5286, 0.7008], ["Cl", "2i", 0.3355, 0.5724, 0.2228]], "relaxed_in": "r²SCAN+rVV10", "starting_structure": "a measured one from the Crystallography Open Database"}, "values": {"electron_mass_mₑ": 7.5, "electron_masses_by_direction_mₑ": {"at 16° from the normal to the ab plane": 3.4, "at 19° from [110]": 11, "at 8° from a": "over 50"}, "electron_density_of_states_mass_mₑ": 8.8, "effective_density_of_conduction_states_at_300_K_per_cm3": 6.5e+20, "conduction_bottom_at": "zone-boundary point k = (0, 0.5, 0)", "distance_to_the_next_conduction_band_eV": 0.02, "hole_mass_mₑ": 18, "hole_masses_by_direction_mₑ": {"at 14° from the normal to the bc plane": 9.4, "at 2° from b": 17, "at 2° from the normal to the ab plane": "over 50"}, "hole_density_of_states_mass_mₑ": 8.2, "effective_density_of_valence_states_at_300_K_per_cm3": 5.9e+20, "valence_top_at": "zone-boundary point k = (0, 0.5, 0)", "distance_to_the_next_valence_band_eV": 0.13}, "ground_state": {"method": "r²SCAN+rVV10", "program": "dft", "energy_above_hull_meV_per_atom": 393, "magnetic_order": "none"}, "notes_on_the_results": {"notes": ["Electrons, whose edge lies at the zone-boundary point k = (0, 0.5, 0): 3.37 mₑ at 16° from the normal to the ab plane, 11.3 at 19° from [110] and 57 at 8° from a, with a harmonic mean of 7.45. Their density-of-states mass, with all bands and valleys, is 8.76 mₑ. At the edge's own wavevector, the next band lies 0.26 eV higher. Among the states within 0.1 eV of the edge, that vertical distance falls to about 0.02 eV.", "Holes, whose edge lies at the zone-boundary point k = (0, 0.5, 0): 9.38 mₑ at 14° from the normal to the bc plane, 17.2 at 2° from b and 180 at 2° from the normal to the ab plane, with a harmonic mean of 17.6. Their density-of-states mass, with all bands and valleys, is 8.18 mₑ. At the edge's own wavevector, the next band lies 0.25 eV lower. Among the states within 0.1 eV of the edge, that vertical distance falls to about 0.13 eV.", "The remaining notes are on the crystal's structure and ground state.", "The crystal's relaxation moved far from the starting structure.", "Its volume ends 7% smaller and its cell's a ends 6% shorter than in the measured structure from which it began. The calculation leaves out thermal and zero-point expansion."], "on_the_method": {"known_error": "We have no test on crystals of molecules or on bands as narrow as its electrons' and holes', whose masses depend strongly on the functional, and whose real carriers often hop as small polarons."}}, "run_times": {"this_property": ["r²SCAN+rVV10 single point with band energies, 6 runs (66 atoms, 18 k-points): from 10 s (bands at 1 k-point) to 2.6 min (bands at 320 k-points) on 16 vCPUs, summing to 5.4 min.", "BoltzTraP2, band interpolation and Boltzmann transport (66 atoms, 8 bands, 353 irreducible k-points): 4 s on 4 vCPUs (Intel Xeon).", "Together these used 86 vCPU-minutes."]}}